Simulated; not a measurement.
{"formula": "ScZr2TiN4", "space_group": "P2/m", "property": "orbital make-up of the electronic states", "method": {"name": "r²SCAN, with Löwdin's projections of the states", "program": "our DFT code", "known_error": "In our tests on 61 crystals, our DFT code and VASP agreed within 0.05 eV on a centre and 1 point on a share nine times in ten, but another choice of orbitals often changes a share by 10 to 60% of itself, and typically moves a centre by 0.1 eV, or by 0.3 for an early metal's d and 0.7 for a metal's p."}, "notes": ["Our DFT code projects the states on free atoms' orbitals, made orthogonal by Löwdin's method, and our own script averages over energy, so counts and shares are approximate.", "A shell's centre is the mean energy of the middle 80% of its filled states, over all its element's atoms, and its marks are the means around their 10% and 90% points. Its count includes its share of the bonds, so a formally empty shell has one too.", "What a shell has below the lowest energy that is counted, as in the 2s bands of N, O and F, is left out, so its count can be short.", "Energies are from the Fermi level, and states are counted down to −12 eV. A shell may have gaps between its marks, so its centre is a mean and needn't be a level. Weight in a distant band can pull a mark far out, and the centre too.", "Densities of states are of both spins, and are converged to about 5%, except beside narrow peaks and in dips. Those at the Fermi level are averaged over about 0.1 eV, so beside a steep edge they take in its tail.", "The rest of the states lies in shells that aren't named, such as most elements' outer s, or in no orbital, as between the atoms. Most metals' empty p shells aren't projected on, so their neighbours' counts and shares take in part of that weight.", "The d shell of Sc is wide enough to take in part of the neighbours' states, so its weight in the filled states and at the Fermi level can be too high."], "values": {"filled_shells": {"Sc 3d": {"electrons_per_atom": 1.5, "centre_eV": -4.23, "lower_mark_eV": -6.3, "upper_mark_eV": -0.7}, "Zr 4d": {"electrons_per_atom": 2.4, "centre_eV": -4.45, "lower_mark_eV": -6.6, "upper_mark_eV": -0.6}, "Ti 3d": {"electrons_per_atom": 2.4, "centre_eV": -3.56, "lower_mark_eV": -6.1, "upper_mark_eV": -0.3}, "N 2p": {"electrons_per_atom": 4.2, "centre_eV": -5.02, "lower_mark_eV": -6.5, "upper_mark_eV": -3.5}}, "states_at_the_fermi_level_per_eV_per_atom": 0.35, "mean_states_per_eV_per_atom_in_ranges_from_the_fermi_level": {"−1.5 to 0 eV": 0.2, "−0.3 to 0 eV": 0.29, "0 to 0.3 eV": 0.36, "0 to 1.5 eV": 0.46}, "shares_at_the_fermi_level_percent": {"Ti 3d": 37, "Zr 4d": 36, "N 2p": 15, "Sc 3d": 10, "the rest": 2}, "states_at_the_fermi_level_per_eV_per_atom_of_its_element": {"Sc 3d": 0.28, "Zr 4d": 0.5, "Ti 3d": 1.02, "N 2p": 0.1}}, "structure": {"cell": {"a": 5.472, "b": 3.173, "c": 5.494, "beta": 109.5}, "sites": [["Sc", "1a", 0, 0, 0], ["Zr", "1e", 0.5, 0.5, 0], ["Zr", "1g", 0.5, 0, 0.5], ["Ti", "1f", 0, 0.5, 0.5], ["N", "2m", 0.2394, 0, 0.7424], ["N", "2n", 0.2438, 0.5, 0.2526]], "relaxed_in": "r²SCAN", "starting_structure": "a calculated one from the Alexandria database"}, "ground_state": {"method": "r²SCAN", "program": "our DFT code", "energy_above_hull_meV_per_atom": 49, "magnetic_order": "none"}, "notes_on_the_results": {"notes": ["Within 1.5 eV of the Fermi level the density of states, per eV and atom and averaged over about 0.1 eV, is highest (0.75) at the upper end of that range. Within 1.5 eV of the Fermi level it is lowest (0.11) at the lower end of that range."]}, "run_times": {"this_property": ["Our DFT code, r²SCAN single point with density of states (8 atoms, 539 k-points, 3,549-point k-mesh for the density of states): 18 s on 16 vCPUs (AMD EPYC)."]}}